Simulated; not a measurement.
{"formula": "Fr3MnF6", "space_group": "I4/mmm", "property": "effective masses", "method": {"name": "r²SCAN+U without spin–orbit coupling or phonons, as the bare bands' conductivity masses, averaged over each edge's carriers at 300 K", "program": "The DFT code and BoltzTraP2 26.3.1", "known_error": "We have no test on magnets or on bands as narrow as its electrons', whose masses depend strongly on the functional and the U, and whose real carriers often hop as small polarons."}, "notes": ["A carrier's mass is the harmonic mean over directions.", "The distance to the next band is the least at one k-point, among the states within 0.1 eV of the edge.", "A density-of-states mass is that of one band with both spins which would hold as many carriers.", "The moments are held in their order, which a real crystal may have lost at 300 K. Another order, even of nearly the same energy, can halve or double a heavy mass.", "Values are capped at 50 mₑ. A heavier mass is only rough, and the interpolation's noise can make it far too light.", "These masses can depend strongly on the U, and with the same U two codes differed by a quarter in one of our tests. Real carriers in such a crystal may hop as small polarons, which are left out.", "Coordinates of k are in the reciprocal axes of the conventional cell.", "The remaining notes are on the crystal's structure and ground state.", "Nearly all the compounds of Fr from which the hull is built are copies of like elements' compounds, so a missing competing phase is likelier than usual.", "In our tests on five chlorides and bromides, the gap in r²SCAN with a U was up to 1.5 eV too narrow. We have tested no fluoride, whose gap may be several eV too narrow.", "r²SCAN+U can choose the wrong magnetic order, or give one to a crystal that really has none.", "With a U, an order of the d orbitals can distort a crystal far more than it really does."], "caution": "Some of these results are doubtful; see the notes after them.", "values": {"electron_mass_mₑ": 3.2, "electron_masses_by_direction_mₑ": {"in the ab plane": 2.1, "along c": "over 50"}, "electron_density_of_states_mass_mₑ": 5.5, "effective_density_of_conduction_states_at_300_K_per_cm3": 3.3e+20, "conduction_bottom_at": "Γ", "distance_to_the_next_conduction_band_of_its_spin_eV": 2.27, "distance_to_the_conduction_bottom_of_the_other_spin_eV": 2.02, "hole_mass_mₑ": 2.4, "hole_masses_by_direction_mₑ": {"in the ab plane": 14, "along c": 0.91}, "hole_density_of_states_mass_mₑ": 5.2, "effective_density_of_valence_states_at_300_K_per_cm3": 3e+20, "valence_top_at": "zone-boundary point k = (0.5, 0, 0.5)", "distance_to_the_next_valence_band_of_its_spin_eV": 1.87, "distance_to_the_valence_top_of_the_other_spin_eV": 2.25}, "structure": {"cell": {"a": 6.704, "c": 9.946}, "sites": [["Fr", "2a", 0, 0, 0], ["Fr", "4d", 0, 0.5, 0.25], ["Mn", "2b", 0, 0, 0.5], ["F", "4e", 0, 0, 0.2885], ["F", "8h", 0.3025, 0.3025, 0]], "relaxed_in": "r²SCAN+U (U = 1.7 eV on Mn)", "starting_structure": "a guess, made by putting other elements into another crystal's structure, with its cell estimated from like compounds, by learned potentials and a fit to DFT's volumes"}, "ground_state": {"method": "r²SCAN+U", "program": "dft", "energy_above_hull_meV_per_atom": 13, "magnetic_order": "ferromagnetic", "kind_of_order_is_decided_in_this_method": false}, "notes_on_the_results": {"notes": ["Electrons, whose edge lies at Γ: 2.12 mₑ in the ab plane and 960 along c, with a harmonic mean of 3.17. Their density-of-states mass, that of one band with both spins which would hold as many carriers as all their valleys do, is 5.52 mₑ. At the edge's own wavevector, the next band of its spin lies 2.27 eV higher. Among the states within 0.1 eV of the edge, that vertical distance is no smaller. The other spin's edge lies about 2.02 eV higher.", "HSE06 puts the conduction bottom at zone-boundary point k = (0.5, 0.5, 0), so the electrons' masses may differ from these.", "The gap of these bands, 1.64 eV, is well under HSE06's, 3.43, but HSE06 can overstate the gaps of such compounds, so either may be the nearer.", "The remaining notes are on the crystal's structure and ground state.", "The crystal's relaxation began in space group Fm-3m with 10 atoms in the primitive cell, and didn't keep that symmetry.", "Another structure of this formula, one built by analogy in space group P2_1/c, lies 5 meV per atom below the crystal.", "The magnetic order is undecided, since the lowest states are too close to rank with confidence.", "The gap depends on the order: in r²SCAN+U and on the same k-points, another state, with opposed spins and no net moment, has a gap that is 0.24 eV wider."]}, "run_times": {"this_property": ["r²SCAN+U single point with band energies, 5 runs (10 atoms, 6×6×6 k-mesh, spin-polarised): from 34 s (bands at 30 k-points) to 69 s (bands at 320 k-points) on 16 vCPUs (Intel Xeon), summing to 4.2 min.", "BoltzTraP2, band interpolation and Boltzmann transport (10 atoms, 2 bands, 417 irreducible k-points): 3 s on 4 vCPUs (AMD EPYC).", "Together these used 67 vCPU-minutes."]}}